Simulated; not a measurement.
{"formula": "RhSbSe", "space_group": "P2_13", "property": "infrared spectrum", "method": {"name": "r²SCAN, from the harmonic vibrations at Γ and the Born charges", "program": "dft", "known_error": "In our tests of r²SCAN on 200 measured infrared and Raman lines of 41 crystals, half of the frequencies were within 1.6% and nine in ten within 7%, soft ones worst, but no intensity was compared with a measurement."}, "notes": ["By symmetry, the optical modes are 3A + 3E, seen in Raman spectra alone; and 8T, seen in both Raman and infrared spectra.", "Only a few kinds of bond are examined in naming a mode's motion, so it may also stretch others.", "The lines are at their harmonic, transverse frequencies. Stability away from Γ wasn't calculated. Intensities are areas, averaged over directions and for a mole of the formula as it's written. A relative one has the largest as 100, and is null where symmetry forbids the line. Only the main shares of the kinetic energy are given.", "The values leave out spin–orbit coupling."], "caution": "The crystal's structure or ground state is in some doubt; see the notes after the results.", "values": {"infrared_active_lines": 8, "strongest_line_cm-1": 243, "its_intensity_km_per_mol": 331, "total_intensity_km_per_mol": 733, "highest_polar_longitudinal_frequency_cm-1": 255, "lines": [{"frequency_cm-1": 104, "symmetry": "A", "relative_intensity": null, "raman_active": true, "kinetic_energy": "Sb 63%, Se 23%"}, {"frequency_cm-1": 106, "symmetry": "T", "relative_intensity": 9, "raman_active": true, "kinetic_energy": "Sb 47%, Rh 27%, Se 26%"}, {"frequency_cm-1": 119, "symmetry": "E", "relative_intensity": null, "raman_active": true, "kinetic_energy": "Sb 51%, Rh 36%"}, {"frequency_cm-1": 156, "symmetry": "T", "relative_intensity": 2, "raman_active": true, "kinetic_energy": "Sb 81%"}, {"frequency_cm-1": 168, "symmetry": "E", "relative_intensity": null, "raman_active": true, "kinetic_energy": "Se 71%, Sb 27%"}, {"frequency_cm-1": 173, "symmetry": "T", "relative_intensity": 66, "raman_active": true, "kinetic_energy": "Se 63%, Sb 19%, Rh 18%", "motion": "stretches Rh–Se"}, {"frequency_cm-1": 185, "symmetry": "A", "relative_intensity": null, "raman_active": true, "kinetic_energy": "Rh 77%, Sb 22%"}, {"frequency_cm-1": 189, "symmetry": "T", "relative_intensity": 1, "raman_active": true, "kinetic_energy": "Rh 67%, Sb 18%", "motion": "stretches Rh–Sb and Rh–Se"}, {"frequency_cm-1": 199, "symmetry": "T", "relative_intensity": 4, "raman_active": true, "kinetic_energy": "Se 68%, Sb 17%, Rh 16%", "motion": "stretches Rh–Se"}, {"frequency_cm-1": 212, "symmetry": "A", "relative_intensity": null, "raman_active": true, "kinetic_energy": "Se 77%, Sb 15%"}, {"frequency_cm-1": 217, "symmetry": "T", "relative_intensity": 7, "raman_active": true, "kinetic_energy": "Rh 53%, Sb 40%", "motion": "stretches Rh–Sb"}, {"frequency_cm-1": 223, "symmetry": "E", "relative_intensity": null, "raman_active": true, "kinetic_energy": "Rh 62%, Sb 22%, Se 16%", "motion": "stretches Rh–Sb and Rh–Se"}, {"frequency_cm-1": 225, "symmetry": "T", "relative_intensity": 32, "raman_active": true, "kinetic_energy": "Se 65%, Sb 20%, Rh 15%"}, {"frequency_cm-1": 243, "symmetry": "T", "relative_intensity": 100, "raman_active": true, "kinetic_energy": "Rh 57%, Se 24%, Sb 18%", "motion": "stretches Rh–Sb and Rh–Se"}]}, "structure": {"cell": {"a": 6.224}, "sites": [["Rh", "4a", 0.2539, 0.2539, 0.2539], ["Sb", "4a", 0.6271, 0.6271, 0.6271], ["Se", "4a", 0.8713, 0.8713, 0.8713]], "relaxed_in": "r²SCAN", "starting_structure": "a calculated one from the Materials Project"}, "ground_state": {"method": "r²SCAN", "program": "dft", "energy_above_hull_meV_per_atom": 0, "magnetic_order": "none"}, "notes_on_the_results": {"notes": ["The Born charges, as means over directions and each element's atoms, are −3.50 for Rh, 3.66 for Sb and −0.16 for Se. A line's dipole needn't follow from the mean Born charges, since their principal values run from −5.12 to −2.70 for Rh and from −0.41 to 0.34 for Se. A flat surface's strongest phonon polariton, at which the permittivity is −1, lies at 254 cm⁻¹.", "The remaining notes are on the crystal's structure and ground state.", "Without spin–orbit coupling, a narrow gap in r²SCAN of a compound of Sb, Te, Hg or Tl can be too wide as well as too narrow."]}, "run_times": {"this_property": ["r²SCAN DFPT Γ-point phonons, permittivity and Born charges with their ground state (12 atoms, 5×5×5 k-mesh, further k-points of its own for the field's response): 73 s on 16 vCPUs (AMD EPYC)."]}}